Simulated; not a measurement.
{"formula": "Sc2S3", "space_group": "P-1", "property": "point defect", "of": {"defect": "Sm on Sc's site", "site": ["Sc", "2i", 0.3349, 0.7474, 0.7531]}, "method": {"name": "r²SCAN supercell at one k-point, searched from several starting structures in PBEsol, corrected for its size, and set against HSE06's band edges, with the 4f electrons of Sm held in the core, as many as Sm³⁺ has", "program": "VASP 6.6.1, with our DFT code for the band edges and the permittivity, and pydefect 0.10.1 for the correction", "known_error": "This sort of defect wasn't checked systematically, but donors' levels deeper than 0.1 eV were 0.4 eV from measured ones on average, and anion vacancies' 0.6 eV; any level at which the 4f shell of Sm gains or loses an electron is missing, and so is any charge that needs one; formation energies were 0.5 eV off for Schottky and Frenkel pairs, nearly all in halides, and a like calculation of neutral oxygen vacancies was 0.8 eV off."}, "notes": ["The competing phases have Sm only as trivalent, so a real phase with another valence could raise the defect's least cost.", "The 4f electrons of Sm are held in the core, so any band edge, level or trapping that they would bring is left out.", "An electron that might trap itself beside it wasn't sought. Only the nearest neighbours are listed, so longer bonds may be left out.", "The remaining notes are on the crystal's structure and ground state.", "The gap in r²SCAN is typically 20 to 30% too narrow, by our tests."], "caution": "Some of these results are doubtful; see the notes after them.", "structure": {"cell": {"a": 6.41, "b": 6.409, "c": 12.266, "alpha": 79.98, "beta": 85.02, "gamma": 60.04}, "sites": [["Sc", "1a", 0, 0, 0], ["Sc", "1g", 0, 0.5, 0.5], ["Sc", "2i", 0.3324, 0.3327, 0], ["Sc", "2i", 0.3329, 0.8409, 0.4778], ["Sc", "2i", 0.3349, 0.7474, 0.7531], ["S", "2i", 0.0086, 0.7069, 0.8806], ["S", "2i", 0.0258, 0.1134, 0.6186], ["S", "2i", 0.3214, 0.4858, 0.6185], ["S", "2i", 0.3335, 0.0309, 0.8806], ["S", "2i", 0.343, 0.6171, 0.1213], ["S", "2i", 0.3467, 0.218, 0.3815]], "relaxed_in": "r²SCAN", "starting_structure": "a guess, made by putting other elements into another crystal's structure, and relaxing or resizing it with learned potentials"}, "values": {"host_band_gap_eV": 2.23, "stable_charges": [0], "transition_levels": [], "formation_energy_with_fermi_level_at_valence_band_top_eV": {"0": 0.55}, "formation_energy_with_fermi_level_in_mid_gap_eV": 0.55, "growth_for_these_energies": {"favours_the_defect": "most", "chemical_potentials_from_elements_at_0_K_eV": {"Sm": -3.52, "Sc": -2.86}, "in_equilibrium_with": ["solid SmScS₃ from the Materials Project"]}}, "ground_state": {"method": "r²SCAN", "program": "our DFT code", "energy_above_hull_meV_per_atom": 12, "magnetic_order": "none"}, "notes_on_the_results": {"notes": ["Charges from +2 to −2 were calculated, in a supercell of 60 atoms whose images lie 11.1 Å apart. There, at one mean-value k-point, away from Γ, VASP relaxed 19 defect structures with PBEsol, and then, with r²SCAN, the best at each charge that the defect held. A relaxation stops, often at its first step in the second functional, once it is predicted to gain under 4 meV more in the first or 8 meV in the second, and that gain is counted. One that runs out of steps may have up to 50 meV left. The size correction (after Kumagai and Oba) uses a static permittivity of 19 to 20 by axis. Of three sites it is on the one that is lowest at a charge of 0, by 0.21 and 0.28 eV in PBEsol. Its other charges were started only there, and on another site its levels may differ. Of the five sites that Sc has, only three were calculated.", "Aligned by the mean electrostatic potential, HSE06's valence-band top lies 0.30 eV below r²SCAN's, and its conduction-band bottom 0.32 eV above r²SCAN's, whose gap is 1.61 eV with the supercell's settings. Unless it is said below, a deep level stays put while those edges move, so its depth changes by that edge's shift.", "The defect is neutral at every Fermi level, with no level in the gap.", "At a charge of 0, it has 6 S at 2.69 to 2.72 Å, where Sc had 6 S at 2.56 to 2.59 Å.", "With the Fermi level at the valence-band top, the formation energy is 1.64 eV at a charge of +2. By these runs that charge is never stable, and in a larger cell the defect may not keep it.", "The remaining notes are on the crystal's structure and ground state.", "The crystal lies 12 meV per atom above another structure of this formula, one from the Materials Project in space group Fddd."]}, "run_times": {"this_property": ["Our DFT code, r²SCAN single point (20 atoms, 24 k-points): 12 s on 4 vCPUs (AMD EPYC).", "Our DFT code, HSE06 single point with band energies (20 atoms, 30 k-points, bands at 5 k-points): 3.9 min on 32 vCPUs (AMD EPYC).", "Our DFT code, r²SCAN single point with band energies (20 atoms, 60 k-points, bands at 4 k-points): 14 s on 16 vCPUs (AMD EPYC).", "Our DFT code, r²SCAN DFPT Γ-point phonons, permittivity and Born charges with their ground state (20 atoms, 40 k-points, further k-points of its own for the field's response): 1.8 min on 16 vCPUs (AMD EPYC).", "pydefect, finite-size charge corrections, 18 runs: 2 to 6 s each on 4 vCPUs (AMD EPYC), summing to 47 s.", "Its runs, timed or not, include those on the perfect crystal, and any on an element, but not those behind its hull of competing phases."]}}